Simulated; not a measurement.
{"series": "On fluorinated wurtzite ZnO(10-10), with 11.9 F per nm², one Zn atom takes one C₂H₅ after another", "what_changes": "their number", "about": "These values are gathered from the members' own records, and the series may have further members that aren't given here. A pair of members is compared in the methods that have both. The methods disagree on it if two put it in opposite orders, each by more than any stated margin, and it's otherwise too close to tell if one is within that margin. Signs are counted likewise. A percentage is null where the mean size is within the margin. Agreement between methods doesn't show that they're right.", "quantities": [{"quantity": "the energy to take up the last ligand from its acid, in eV", "methods_and_checks": ["A model of a step in thermal atomic layer etching. Materials and reagents are varied systematically, so this pair needn't be a known or workable etch. Each value is the energy of its equation's right side less the left, so a large positive one is a very unfavourable step. What isn't in square brackets is a gas. Each gas is the one written molecule, though some would condense or form dimers, as those of Al and Ga do strongly. Plane-wave PAW DFT, with no zero-point terms. Learned potentials proposed the structures, r²SCAN+rVV10 converged them, and any other method is a single point on those. RPBE has no dispersion term, so can put a state that dispersion binds, as it does a large adsorbed molecule, far too high. This sort missed our check against the temperatures at which chlorosilanes and TiCl₄ begin to etch fluoride powders, which tests only an order. Over 17 cases, the energy of an atom's whole removal from one flat face in r²SCAN+rVV10 put 28 of 38 like pairs (74%) in the measured order, where the mark was 75% and chance gives 50%. Those cases rest on seven slabs, and no other ligand or sort of surface was tested. With two or more ligands on the atom, one search alone can miss a far lower form. "], "members": [{"member": "1", "note": "[surface] + C₂H₆ → [Zn with 1 C₂H₅] + HF. With 1 C₂H₅, 1 of the surface's own O has changed site. That state's energy includes this, on which the methods can differ much. With 1 C₂H₅, the Zn atom has moved 4.5 Å from its site, and is already partly removed. The whole face can rebuild to a lower form.", "r²SCAN+rVV10": 1.33, "HSE06-D3(BJ)": 1.31, "rev-vdW-DF2": 1.16, "RPBE": 1.21}, {"member": "2", "note": "[Zn with 1 C₂H₅] + C₂H₆ → [Zn with 2 C₂H₅] + HF. With 1 C₂H₅, 1 of the surface's own O has changed site. That state's energy includes this, on which the methods can differ much. With 1 C₂H₅, the Zn atom has moved 4.5 Å from its site, and is already partly removed. With 2 C₂H₅, 1 of the surface's own O has changed site. That state's energy includes this, on which the methods can differ much. With 2 C₂H₅, the Zn atom has moved 4.3 Å from its site, and is already partly removed. By a learned potential, the surface with 2 C₂H₅ on its Zn atom and 2 F fewer is metastable by about 0.5 eV. The whole face can rebuild to a lower form.", "r²SCAN+rVV10": 1.73, "HSE06-D3(BJ)": 1.52, "rev-vdW-DF2": 1.66, "RPBE": 1.9}], "agreement": {"margin": 0.03, "all methods but RPBE": {"on_each_member's_sign": {"agree": 2, "disagree": 0}, "on_each_pair's_order": {"agree": 1, "disagree": 0}}, "all methods": {"on_each_member's_sign": {"agree": 2, "disagree": 0}, "on_each_pair's_order": {"agree": 1, "disagree": 0}}, "HSE06-D3(BJ) against r²SCAN+rVV10": {"on_each_member's_sign": {"agree": 2, "disagree": 0}, "on_each_pair's_order": {"agree": 1, "disagree": 0}, "mean_difference": -0.115, "mean_absolute_difference_as_percent_of_the_mean_size": 7.5, "mean_absolute_difference_in_changes_between_members_as_percent_of_their_mean_size": 47.5}, "rev-vdW-DF2 against r²SCAN+rVV10": {"on_each_member's_sign": {"agree": 2, "disagree": 0}, "on_each_pair's_order": {"agree": 1, "disagree": 0}, "mean_difference": -0.12, "mean_absolute_difference_as_percent_of_the_mean_size": 7.8, "mean_absolute_difference_in_changes_between_members_as_percent_of_their_mean_size": 25.0}, "RPBE against r²SCAN+rVV10": {"on_each_member's_sign": {"agree": 2, "disagree": 0}, "on_each_pair's_order": {"agree": 1, "disagree": 0}, "mean_difference": 0.025, "mean_absolute_difference_as_percent_of_the_mean_size": 9.5, "mean_absolute_difference_in_changes_between_members_as_percent_of_their_mean_size": 72.5}}}, {"quantity": "the energy for the atom to leave with its ligands, in eV", "methods_and_checks": ["A model of a step in thermal atomic layer etching. Materials and reagents are varied systematically, so this pair needn't be a known or workable etch. Each value is the energy of its equation's right side less the left, so a large positive one is a very unfavourable step. What isn't in square brackets is a gas. Each gas is the one written molecule, though some would condense or form dimers, as those of Al and Ga do strongly. Plane-wave PAW DFT, with no zero-point terms. Learned potentials proposed the structures, r²SCAN+rVV10 converged them, and any other method is a single point on those. RPBE has no dispersion term, so can put a state that dispersion binds, as it does a large adsorbed molecule, far too high. This sort missed our check against the temperatures at which chlorosilanes and TiCl₄ begin to etch fluoride powders, which tests only an order. Over 17 cases, the energy of an atom's whole removal from one flat face in r²SCAN+rVV10 put 28 of 38 like pairs (74%) in the measured order, where the mark was 75% and chance gives 50%. Those cases rest on seven slabs, and no other ligand or sort of surface was tested. With two or more ligands on the atom, one search alone can miss a far lower form. "], "members": [{"member": "1", "note": "[Zn with 1 C₂H₅] → [vacancy] + ZnF(C₂H₅). With 1 C₂H₅, 1 of the surface's own O has changed site. That state's energy includes this, on which the methods can differ much. With 1 C₂H₅, the Zn atom has moved 4.5 Å from its site, and is already partly removed. Around the vacancy, 1 of the surface's own O has changed site. That state's energy includes this, on which the methods can differ much. The whole face can rebuild to a lower form.", "r²SCAN+rVV10": 2.15, "HSE06-D3(BJ)": 1.94, "rev-vdW-DF2": 1.69, "RPBE": 0.88}, {"member": "2", "note": "[Zn with 2 C₂H₅] → [vacancy] + Zn(C₂H₅)₂. With 2 C₂H₅, 1 of the surface's own O has changed site. That state's energy includes this, on which the methods can differ much. With 2 C₂H₅, the Zn atom has moved 4.3 Å from its site, and is already partly removed. Around the vacancy, 1 of the surface's own O has changed site. That state's energy includes this, on which the methods can differ much. By a learned potential, the surface with 2 C₂H₅ on its Zn atom and 2 F fewer is metastable by about 0.5 eV. The whole face can rebuild to a lower form.", "r²SCAN+rVV10": 1.74, "HSE06-D3(BJ)": 1.64, "rev-vdW-DF2": 1.29, "RPBE": 0.25, "ωB97M-V": 1.6}], "agreement": {"margin": 0.03, "all methods but RPBE": {"on_each_member's_sign": {"agree": 2, "disagree": 0}, "on_each_pair's_order": {"agree": 1, "disagree": 0}}, "all methods": {"on_each_member's_sign": {"agree": 2, "disagree": 0}, "on_each_pair's_order": {"agree": 1, "disagree": 0}}, "HSE06-D3(BJ) against r²SCAN+rVV10": {"on_each_member's_sign": {"agree": 2, "disagree": 0}, "on_each_pair's_order": {"agree": 1, "disagree": 0}, "mean_difference": -0.155, "mean_absolute_difference_as_percent_of_the_mean_size": 8.0, "mean_absolute_difference_in_changes_between_members_as_percent_of_their_mean_size": 26.8}, "rev-vdW-DF2 against r²SCAN+rVV10": {"on_each_member's_sign": {"agree": 2, "disagree": 0}, "on_each_pair's_order": {"agree": 1, "disagree": 0}, "mean_difference": -0.455, "mean_absolute_difference_as_percent_of_the_mean_size": 23.4, "mean_absolute_difference_in_changes_between_members_as_percent_of_their_mean_size": 2.4}, "RPBE against r²SCAN+rVV10": {"on_each_member's_sign": {"agree": 2, "disagree": 0}, "on_each_pair's_order": {"agree": 1, "disagree": 0}, "mean_difference": -1.38, "mean_absolute_difference_as_percent_of_the_mean_size": 71.0, "mean_absolute_difference_in_changes_between_members_as_percent_of_their_mean_size": 53.7}}}, {"quantity": "the energy of the whole removal from this site, in eV", "methods_and_checks": ["A model of a step in thermal atomic layer etching. Materials and reagents are varied systematically, so this pair needn't be a known or workable etch. Each value is the energy of its equation's right side less the left, so a large positive one is a very unfavourable step. What isn't in square brackets is a gas. Each gas is the one written molecule, though some would condense or form dimers, as those of Al and Ga do strongly. Plane-wave PAW DFT, with no zero-point terms. Learned potentials proposed the structures, r²SCAN+rVV10 converged them, and any other method is a single point on those. RPBE has no dispersion term, so can put a state that dispersion binds, as it does a large adsorbed molecule, far too high. This sort missed our check against the temperatures at which chlorosilanes and TiCl₄ begin to etch fluoride powders, which tests only an order. Over 17 cases, the energy of an atom's whole removal from one flat face in r²SCAN+rVV10 put 28 of 38 like pairs (74%) in the measured order, where the mark was 75% and chance gives 50%. Those cases rest on seven slabs, and no other ligand or sort of surface was tested. With two or more ligands on the atom, one search alone can miss a far lower form. "], "members": [{"member": "1", "note": "[surface] + C₂H₆ → [vacancy] + ZnF(C₂H₅) + HF. Around the vacancy, 1 of the surface's own O has changed site. That state's energy includes this, on which the methods can differ much. The whole face can rebuild to a lower form.", "r²SCAN+rVV10": 3.48, "HSE06-D3(BJ)": 3.25, "rev-vdW-DF2": 2.85, "RPBE": 2.08, "ωB97M-V": 3.38}, {"member": "2", "note": "[surface] + 2 C₂H₆ → [vacancy] + Zn(C₂H₅)₂ + 2 HF. Around the vacancy, 1 of the surface's own O has changed site. That state's energy includes this, on which the methods can differ much. The whole face can rebuild to a lower form.", "r²SCAN+rVV10": 4.79, "HSE06-D3(BJ)": 4.46, "rev-vdW-DF2": 4.11, "RPBE": 3.36, "ωB97M-V": 4.64}], "agreement": {"margin": 0.03, "all methods but RPBE": {"on_each_member's_sign": {"agree": 2, "disagree": 0}, "on_each_pair's_order": {"agree": 1, "disagree": 0}}, "all methods": {"on_each_member's_sign": {"agree": 2, "disagree": 0}, "on_each_pair's_order": {"agree": 1, "disagree": 0}}, "HSE06-D3(BJ) against r²SCAN+rVV10": {"on_each_member's_sign": {"agree": 2, "disagree": 0}, "on_each_pair's_order": {"agree": 1, "disagree": 0}, "mean_difference": -0.28, "mean_absolute_difference_as_percent_of_the_mean_size": 6.8, "mean_absolute_difference_in_changes_between_members_as_percent_of_their_mean_size": 7.6}, "rev-vdW-DF2 against r²SCAN+rVV10": {"on_each_member's_sign": {"agree": 2, "disagree": 0}, "on_each_pair's_order": {"agree": 1, "disagree": 0}, "mean_difference": -0.655, "mean_absolute_difference_as_percent_of_the_mean_size": 15.8, "mean_absolute_difference_in_changes_between_members_as_percent_of_their_mean_size": 3.8}, "ωB97M-V against r²SCAN+rVV10": {"on_each_member's_sign": {"agree": 2, "disagree": 0}, "on_each_pair's_order": {"agree": 1, "disagree": 0}, "mean_difference": -0.125, "mean_absolute_difference_as_percent_of_the_mean_size": 3.0, "mean_absolute_difference_in_changes_between_members_as_percent_of_their_mean_size": 3.8}, "RPBE against r²SCAN+rVV10": {"on_each_member's_sign": {"agree": 2, "disagree": 0}, "on_each_pair's_order": {"agree": 1, "disagree": 0}, "mean_difference": -1.42, "mean_absolute_difference_as_percent_of_the_mean_size": 34.2, "mean_absolute_difference_in_changes_between_members_as_percent_of_their_mean_size": 2.3}}}, {"quantity": "the energy to take up the last ligand from another reagent, in eV", "methods_and_checks": ["A model of a step in thermal atomic layer etching. Materials and reagents are varied systematically, so this pair needn't be a known or workable etch. Each value is the energy of its equation's right side less the left, so a large positive one is a very unfavourable step. What isn't in square brackets is a gas. Each gas is the one written molecule, though some would condense or form dimers, as those of Al and Ga do strongly. Plane-wave PAW DFT, with no zero-point terms. Learned potentials proposed the structures, r²SCAN+rVV10 converged them, and any other method is a single point on those. RPBE has no dispersion term, so can put a state that dispersion binds, as it does a large adsorbed molecule, far too high. This sort missed our check against the temperatures at which chlorosilanes and TiCl₄ begin to etch fluoride powders, which tests only an order. Over 17 cases, the energy of an atom's whole removal from one flat face in r²SCAN+rVV10 put 28 of 38 like pairs (74%) in the measured order, where the mark was 75% and chance gives 50%. Those cases rest on seven slabs, and no other ligand or sort of surface was tested. With two or more ligands on the atom, one search alone can miss a far lower form. "], "members": [{"member": "1", "note": "[surface] + Zn(C₂H₅)₂ → [Zn with 1 C₂H₅] + ZnF(C₂H₅). With 1 C₂H₅, 1 of the surface's own O has changed site. That state's energy includes this, on which the methods can differ much. With 1 C₂H₅, the Zn atom has moved 4.5 Å from its site, and is already partly removed. The whole face can rebuild to a lower form.", "r²SCAN+rVV10": 0.01, "HSE06-D3(BJ)": 0.09, "rev-vdW-DF2": -0.11, "RPBE": -0.08}, {"member": "2", "note": "[Zn with 1 C₂H₅] + Zn(C₂H₅)₂ → [Zn with 2 C₂H₅] + ZnF(C₂H₅). With 1 C₂H₅, 1 of the surface's own O has changed site. That state's energy includes this, on which the methods can differ much. With 1 C₂H₅, the Zn atom has moved 4.5 Å from its site, and is already partly removed. With 2 C₂H₅, 1 of the surface's own O has changed site. That state's energy includes this, on which the methods can differ much. With 2 C₂H₅, the Zn atom has moved 4.3 Å from its site, and is already partly removed. By a learned potential, the surface with 2 C₂H₅ on its Zn atom and 2 F fewer is metastable by about 0.5 eV. The whole face can rebuild to a lower form.", "r²SCAN+rVV10": 0.41, "HSE06-D3(BJ)": 0.3, "rev-vdW-DF2": 0.39, "RPBE": 0.62}], "agreement": {"margin": 0.03, "all methods but RPBE": {"on_each_member's_sign": {"agree": 1, "disagree": 1}, "on_each_pair's_order": {"agree": 1, "disagree": 0}}, "all methods": {"on_each_member's_sign": {"agree": 1, "disagree": 1}, "on_each_pair's_order": {"agree": 1, "disagree": 0}}, "HSE06-D3(BJ) against r²SCAN+rVV10": {"on_each_member's_sign": {"agree": 1, "disagree": 0, "too_close_to_tell": 1}, "on_each_pair's_order": {"agree": 1, "disagree": 0}, "mean_difference": -0.015, "mean_absolute_difference_as_percent_of_the_mean_size": 45.2, "mean_absolute_difference_in_changes_between_members_as_percent_of_their_mean_size": 47.5}, "rev-vdW-DF2 against r²SCAN+rVV10": {"on_each_member's_sign": {"agree": 1, "disagree": 0, "too_close_to_tell": 1}, "on_each_pair's_order": {"agree": 1, "disagree": 0}, "mean_difference": -0.07, "mean_absolute_difference_as_percent_of_the_mean_size": 33.3, "mean_absolute_difference_in_changes_between_members_as_percent_of_their_mean_size": 25.0}, "RPBE against r²SCAN+rVV10": {"on_each_member's_sign": {"agree": 1, "disagree": 0, "too_close_to_tell": 1}, "on_each_pair's_order": {"agree": 1, "disagree": 0}, "mean_difference": 0.06, "mean_absolute_difference_as_percent_of_the_mean_size": 71.4, "mean_absolute_difference_in_changes_between_members_as_percent_of_their_mean_size": 75.0}}}, {"quantity": "the energy of the whole removal from this site by that reagent, in eV", "methods_and_checks": ["A model of a step in thermal atomic layer etching. Materials and reagents are varied systematically, so this pair needn't be a known or workable etch. Each value is the energy of its equation's right side less the left, so a large positive one is a very unfavourable step. What isn't in square brackets is a gas. Each gas is the one written molecule, though some would condense or form dimers, as those of Al and Ga do strongly. Plane-wave PAW DFT, with no zero-point terms. Learned potentials proposed the structures, r²SCAN+rVV10 converged them, and any other method is a single point on those. RPBE has no dispersion term, so can put a state that dispersion binds, as it does a large adsorbed molecule, far too high. This sort missed our check against the temperatures at which chlorosilanes and TiCl₄ begin to etch fluoride powders, which tests only an order. Over 17 cases, the energy of an atom's whole removal from one flat face in r²SCAN+rVV10 put 28 of 38 like pairs (74%) in the measured order, where the mark was 75% and chance gives 50%. Those cases rest on seven slabs, and no other ligand or sort of surface was tested. With two or more ligands on the atom, one search alone can miss a far lower form. "], "members": [{"member": "1", "note": "[surface] + Zn(C₂H₅)₂ → [vacancy] + 2 ZnF(C₂H₅). Around the vacancy, 1 of the surface's own O has changed site. That state's energy includes this, on which the methods can differ much. The whole face can rebuild to a lower form.", "r²SCAN+rVV10": 2.16, "HSE06-D3(BJ)": 2.03, "rev-vdW-DF2": 1.58, "RPBE": 0.8, "ωB97M-V": 2.12}, {"member": "2", "note": "[surface] + Zn(C₂H₅)₂ → [vacancy] + 2 ZnF(C₂H₅). Around the vacancy, 1 of the surface's own O has changed site. That state's energy includes this, on which the methods can differ much. The whole face can rebuild to a lower form.", "r²SCAN+rVV10": 2.16, "HSE06-D3(BJ)": 2.03, "rev-vdW-DF2": 1.58, "RPBE": 0.8, "ωB97M-V": 2.12}], "agreement": {"margin": 0.03, "all methods but RPBE": {"on_each_member's_sign": {"agree": 2, "disagree": 0}, "on_each_pair's_order": {"agree": 0, "disagree": 0, "too_close_to_tell": 1}}, "all methods": {"on_each_member's_sign": {"agree": 2, "disagree": 0}, "on_each_pair's_order": {"agree": 0, "disagree": 0, "too_close_to_tell": 1}}, "HSE06-D3(BJ) against r²SCAN+rVV10": {"on_each_member's_sign": {"agree": 2, "disagree": 0}, "on_each_pair's_order": {"agree": 0, "disagree": 0, "too_close_to_tell": 1}, "mean_difference": -0.13, "mean_absolute_difference_as_percent_of_the_mean_size": 6.0, "mean_absolute_difference_in_changes_between_members_as_percent_of_their_mean_size": null}, "rev-vdW-DF2 against r²SCAN+rVV10": {"on_each_member's_sign": {"agree": 2, "disagree": 0}, "on_each_pair's_order": {"agree": 0, "disagree": 0, "too_close_to_tell": 1}, "mean_difference": -0.58, "mean_absolute_difference_as_percent_of_the_mean_size": 26.9, "mean_absolute_difference_in_changes_between_members_as_percent_of_their_mean_size": null}, "ωB97M-V against r²SCAN+rVV10": {"on_each_member's_sign": {"agree": 2, "disagree": 0}, "on_each_pair's_order": {"agree": 0, "disagree": 0, "too_close_to_tell": 1}, "mean_difference": -0.04, "mean_absolute_difference_as_percent_of_the_mean_size": 1.9, "mean_absolute_difference_in_changes_between_members_as_percent_of_their_mean_size": null}, "RPBE against r²SCAN+rVV10": {"on_each_member's_sign": {"agree": 2, "disagree": 0}, "on_each_pair's_order": {"agree": 0, "disagree": 0, "too_close_to_tell": 1}, "mean_difference": -1.36, "mean_absolute_difference_as_percent_of_the_mean_size": 63.0, "mean_absolute_difference_in_changes_between_members_as_percent_of_their_mean_size": null}}}]}